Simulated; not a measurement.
{"formula": "YAl3(BO3)4", "space_group": "R32", "property": "point defect", "of": {"defect": "O vacancy", "site": ["O", "18f", 0.0331, 0.816, 0.1881]}, "method": {"name": "r²SCAN supercell at one k-point, searched from several starting structures in PBEsol, corrected for its size, and set against HSE06's band edges", "program": "VASP 6.6.1, with our DFT code for the band edges and the permittivity, and pydefect 0.10.1 for the correction", "known_error": "Seven anion vacancies' levels were 0.6 eV from measured ones on average; formation energies were 0.5 eV off for Schottky and Frenkel pairs, nearly all in halides, and a like calculation of neutral oxygen vacancies was 0.8 eV off."}, "notes": ["The remaining notes are on the crystal's structure and ground state.", "The gap in r²SCAN is typically 20 to 30% too narrow, by our tests."], "caution": "Some of these results are doubtful; see the notes after them.", "values": {"host_band_gap_eV": 7.37, "stable_charges": [2, 0], "further_charges_may_be_stable": true, "transition_levels": [{"charges": "+2/0", "above_valence_band_eV": 4.05, "below_conduction_band_eV": 3.32}], "formation_energy_with_fermi_level_at_valence_band_top_eV": {"+2": -5.57, "+1": -0.69, "0": 2.53}, "formation_energy_with_fermi_level_in_mid_gap_eV": 1.8, "growth_for_these_energies": {"favours_the_defect": "most", "chemical_potentials_from_elements_at_0_K_eV": {"O": -4.33}, "in_equilibrium_with": ["solid YBO₃ from the Materials Project", "solid B₆O from the Materials Project", "solid Al₅O₆(BO₃) from the Materials Project"]}, "opposite_growth": {"chemical_potentials_from_elements_at_0_K_eV": {"O": -1.1}, "in_equilibrium_with": ["O₂ gas at 1000 K and 1 bar"], "adds_to_formation_energy_eV": 3.23}}, "structure": {"cell": {"a": 9.286, "c": 7.225}, "sites": [["Y", "3a", 0, 0, 0], ["Al", "9d", 0.4442, 0, 0], ["B", "3b", 0, 0, 0.5], ["B", "9e", 0.557, 0, 0.5], ["O", "9e", 0.1488, 0, 0.5], ["O", "9e", 0.4087, 0, 0.5], ["O", "18f", 0.0331, 0.816, 0.1881]], "relaxed_in": "r²SCAN", "starting_structure": "a calculated one from the Materials Project"}, "ground_state": {"method": "r²SCAN", "program": "our DFT code", "energy_above_hull_meV_per_atom": 0, "magnetic_order": "none"}, "notes_on_the_results": {"notes": ["Charges from +2 to −2 were calculated, in a supercell of 120 atoms whose images lie 11.0 Å apart. There, at one mean-value k-point, away from Γ, VASP relaxed 14 defect structures with PBEsol, and then, with r²SCAN, the best at each charge that the defect held. A relaxation stops, often at its first step in the second functional, once it is predicted to gain under 4 meV more in the first or 8 meV in the second, and that gain is counted. One that runs out of steps may have up to 50 meV left. The size correction (after Kumagai and Oba) uses a static permittivity of 9.8 to 10.9 by axis. Of three sites it is on the one that is lowest at a charge of +2, by 0.11 and 1.30 eV in PBEsol. Its other charges were started only there, and on another site its levels may differ.", "Aligned by the mean electrostatic potential, HSE06's valence-band top lies 0.94 eV below r²SCAN's, and its conduction-band bottom 0.32 eV above r²SCAN's, whose gap is 6.11 eV with the supercell's settings. Unless it is said below, a deep level stays put while those edges move, so its depth changes by that edge's shift.", "The level (+2/0) takes more than one electron at once (negative U), and there the charge +1 lies 0.83 eV higher.", "At a charge of +2, one O atom nearby moves 1.4 Å, to lie between two empty sites, and then has 2 B at 1.43 Å. At a charge of 0, one O atom nearby moves 2.8 Å, into the empty site (so that the vacancy is then on that atom's site), and then has 1 B at 1.37 Å and 1 Al at 1.86 Å. At a charge of −2, one O atom nearby moves 3.1 Å, into the empty site (so that the vacancy is then on that atom's site), and then has 1 B at 1.43 Å and 1 Al at 1.75 Å.", "The following capture's numbers are only for information, and aren't settled, since the energy of one of its two charges isn't. At a charge of −2 the defect can capture a hole from the valence-band top, which frees 5.97 eV. The atoms then move, by 2.6 amu^½ Å in mass-weighted distance, and give 1.48 eV to phonons, so the emission peaks at 4.49 eV. Of that relaxation, 0.40 eV is the correction for the cell's size, mostly for the ions' polarisation beyond it. The motion and its forces are only those within the cell. By the forces that set off that motion, the phonons' mean energy is 90 meV, and so the Huang–Rhys factor is 17. That makes the band 0.86 eV wide at half its height in the cold, and 0.88 eV at 300 K. The two states' parabolas cross 3.4 eV up, which is the classical barrier to capture without light. Any error in HSE06's gap passes into these energies. This capture is at the level (−1/−2), 5.97 eV above the valence-band top and 1.40 eV below the conduction-band bottom. That isn't among the levels above, since the state at a charge of −1 misses being stable by 0.08 eV where it comes nearest. In that state, with one unpaired electron and 55% of the atoms' spin on one Y and one B, one O atom nearby moves 3.0 Å, into the empty site (so that the vacancy is then on that atom's site), and then has 1 B at 1.38 Å and 1 Al at 1.79 Å.", "At a charge of −2, but for the move of the conduction-band bottom to HSE06's, electrons are bound hardly more deeply than in the perfect crystal, if at all, and may lie on the host. So that charge isn't counted. Whether a charge more negative than 0 is stable isn't known, since that turns on an energy that this method can't give.", "These numbers aren't settled, and are only for information. With the Fermi level at the valence-band top, the formation energy came out at 8.66 eV at a charge of −1 and 14.64 eV at −2. Counted from the valence-band top, the runs put the level (0/−2) at 6.05 eV.", "O₂ is taken as no richer than at 1000 K and 1 bar, and all else is at 0 K. With the Fermi level less than 2.78 eV above the valence-band top its energy is below zero, so it would form until it had pushed the Fermi level back.", "At a charge of 0 and −2 the vacancy has moved from the site that is named to a neighbouring one, which may be of another kind. Only the nearest neighbours are listed, so longer bonds may be left out. HSE06 often makes so wide a gap too narrow, by a few tenths of an eV or, in the widest, by over 2 eV, so levels may lie further from one edge or both than is given, and one just inside the true gap may be missed. The edges' error also passes into the formation energies of charged states, and of those with a shallow or localised carrier."]}, "run_times": {"this_property": ["Our DFT code, r²SCAN single point (20 atoms, 4×4×4 k-mesh): 9 s on 4 vCPUs (AMD EPYC).", "Our DFT code, HSE06 single point with band energies (20 atoms, 28 k-points, bands at 4 k-points): 42 s on 16 vCPUs (AMD EPYC).", "Our DFT code, r²SCAN single point with band energies (20 atoms, 100 k-points, bands at 4 k-points): 10 s on 4 vCPUs (AMD EPYC).", "Our DFT code, r²SCAN DFPT Γ-point phonons, permittivity and Born charges with their ground state (20 atoms, 4×4×4 k-mesh, further k-points of its own for the field's response): 20 s on 16 vCPUs (AMD EPYC).", "pydefect, finite-size charge corrections, 18 runs: 2 to 3 s each on 4 vCPUs, summing to 40 s.", "Its runs, timed or not, include those on the perfect crystal, and any on an element, but not those behind its hull of competing phases."]}}